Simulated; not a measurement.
{"formula": "Sr4As2Se", "space_group": "Fd-3m", "property": "electric field gradients and quadrupole couplings", "method": {"name": "r²SCAN+rVV10", "program": "dft", "known_error": "In our tests on 74 crystals, 83 quadrupole couplings of various elements lay typically 10% from the measured ones, and within 25% four times in five, though small ones can be far off."}, "notes": ["The gradients are for atoms at rest. Vzz is the tensor's principal value of largest size. A coupling is the size of eQVzz/h, for the isotope's tabulated quadrupole moment Q (Stone, IAEA, INDC(NDS)-0833, 2021).", "The remaining notes are on the crystal's structure and ground state.", "The gap in r²SCAN+rVV10 is typically 20 to 30% too narrow, by our tests."], "structure": {"origin_choice": 2, "cell": {"a": 12.915}, "sites": [["Sr", "32e", 0.2375, 0.2375, 0.2375], ["As", "16c", 0, 0, 0], ["Se", "8b", 0.375, 0.375, 0.375]], "relaxed_in": "r²SCAN+rVV10", "starting_structure": "a calculated one from the Alexandria database"}, "values": {"sites": {"Sr": {"Vzz_1e21_V_per_m2": -3.46, "asymmetry": 0.0, "isotope": "87Sr", "quadrupole_coupling_size_MHz": 25.5, "highest_NQR_line_MHz": 4.25}, "As": {"Vzz_1e21_V_per_m2": -6.58, "asymmetry": 0.0, "Vzz_axis": "along ⟨111⟩", "isotope": "75As", "quadrupole_coupling_size_MHz": 49.5, "highest_NQR_line_MHz": 24.7}, "Se": {"Vzz_1e21_V_per_m2": 0.0}}}, "ground_state": {"method": "r²SCAN+rVV10", "program": "dft", "energy_above_hull_meV_per_atom": 127, "magnetic_order": "none"}, "notes_on_the_results": {"notes": ["Among the atoms of As, Vzz lies along 4 different directions.", "By Löwdin's projections, As's p orbital along the axis of Vzz holds 1.41 electrons, and the two across it 1.39 each on average. These counts move charge from anions to cations, so they compare only between sites with like neighbours, and to about 0.03 electron. In our tests an imbalance of under 0.2 electron followed the gradient poorly."]}, "run_times": {"this_property": ["r²SCAN+rVV10 single point with electric field gradients (14 atoms, 4×4×4 k-mesh): 24 s on 4 vCPUs (AMD EPYC).", "r²SCAN+rVV10 single point (14 atoms, 4×4×4 k-mesh): 31 s on 4 vCPUs (AMD EPYC).", "Together these used 3.7 vCPU-minutes."]}}